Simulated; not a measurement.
{"formula": "Ag6Au5In", "space_group": "Immm", "property": "Mössbauer parameters", "of": {"nucleus": "197Au"}, "method": {"name": "r²SCAN", "program": "dft", "known_error": "Those of linear gold(I) were 11 to 38% too small, and those of square-planar gold(III) up to 1.9 mm/s off, most of all where the measured one is near zero."}, "notes": ["Spin–orbit coupling is left out, which can move the gradients at and beside Au and In. In our tests it moved some heavy elements' by next to nothing, and Bi's in Bi₂Se₃ by over half."], "caution": "Some of these results are doubtful; see the notes after them.", "structure": {"cell": {"a": 4.118, "b": 8.375, "c": 12.313}, "sites": [["Ag", "4g", 0, 0.2431, 0], ["Ag", "8l", 0, 0.2535, 0.3323], ["Au", "2b", 0, 0.5, 0.5], ["Au", "4i", 0, 0, 0.1684], ["Au", "4j", 0.5, 0, 0.3353], ["In", "2c", 0.5, 0.5, 0]], "relaxed_in": "r²SCAN", "starting_structure": "a calculated one from the Alexandria database"}, "values": {"sites": {"Au1": {"isomer_shift_mm_per_s": null, "quadrupole_splitting_mm_per_s": 0.49, "Vzz_1e21_V_per_m2": 4.59, "asymmetry": 0.15, "Vzz_axis": "along b"}, "Au2": {"isomer_shift_mm_per_s": null, "quadrupole_splitting_mm_per_s": 0.39, "Vzz_1e21_V_per_m2": 3.69, "asymmetry": 0.03, "Vzz_axis": "along b"}, "Au3": {"isomer_shift_mm_per_s": null, "quadrupole_splitting_mm_per_s": -0.14}}}, "ground_state": {"method": "r²SCAN", "program": "dft", "energy_above_hull_meV_per_atom": 12, "magnetic_order": "none"}, "notes_on_the_results": {"notes": ["The parameters are for atoms at rest. Velocities are for the γ ray of 77.3 keV. The splitting has the sign of eQVzz, for the ground level's tabulated quadrupole moment Q of +547 mb (Stone, IAEA, INDC(NDS)-0833, 2021). A site's number counts its element's sites in the structure's order.", "At Au1 the isomer shift comes out as +0.73 mm/s.", "At Au1, a coarser mesh of k-points changes the quadrupole splitting by 0.04 mm/s.", "At Au2 the isomer shift comes out as +0.67 mm/s.", "At Au2, a coarser mesh of k-points changes the quadrupole splitting by 0.06 mm/s.", "At Au3 the isomer shift comes out as +1.38 mm/s.", "At Au3, a coarser mesh of k-points changes the quadrupole splitting by 0.07 mm/s.", "So its gradient, in 10²¹ V/m², isn't given as a value: Vzz = −1.34 along b and η = 0.05.", "By Löwdin's projections in the DFT code, Au1's d orbitals hold 9.79 electrons, and dxy + dx²−y² − (dxz + dyz)/2 − dz² is −0.01, with z along the axis of Vzz; Au2's d orbitals hold 9.79 electrons, and dxy + dx²−y² − (dxz + dyz)/2 − dz² is −0.01, with z along the axis of Vzz; Au3's d orbitals hold 9.76 electrons, and dxy + dx²−y² − (dxz + dyz)/2 − dz² is −0.03, with z along the axis of Vzz. These counts move charge from anions to cations, so they compare only between sites with like neighbours, and to about 0.03 electron. A positive imbalance makes Vzz more positive, but uneven p orbitals, which aren't counted, often outweigh it.", "The isomer shift is against a source in Pt, from the density at the nucleus by a straight line that is fitted to the measured shifts of 12 sites. It misses those by nearly a fifth of their range, so the shift isn't given as a value."]}, "run_times": {"this_property": ["r²SCAN single point with electric field gradients (12 atoms, 864 k-points): 2.2 min on 4 vCPUs (Intel Xeon).", "r²SCAN single point with electric field gradients on a coarser k-mesh as a check (12 atoms, 384 k-points): 68 s on 4 vCPUs (Intel Xeon).", "r²SCAN single point (12 atoms, 384 k-points): 49 s on 4 vCPUs (AMD EPYC).", "Together these used 17 vCPU-minutes."]}}